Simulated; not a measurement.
{"formula": "Ba3Sc2O5F2", "space_group": "I4/mmm", "property": "Seebeck coefficient against doping and temperature", "of": {"carriers": "holes"}, "method": {"name": "Boltzmann equation at a constant relaxation time, on r²SCAN's bands with spin–orbit coupling", "program": "The DFT code and BoltzTraP2 26.3.1", "known_error": "In our only tests with gaps over 1 eV in r²SCAN, on three oxides and TiCoSb, whose gaps reach 2.2 eV, it fell short of all 14 measured coefficients, typically by a third. Our checks add no k-points between the lines that a note describes, so a value can occasionally be off by several times what they show, above all where many bands cross near an edge, as in a supercell."}, "notes": ["Each mass is that of one parabolic band with as many holes and the same conductivity or Seebeck coefficient.", "While one sign of carrier conducts, the coefficient depends on how the relaxation time changes with energy, and not on its length. The second set of values has scattering in proportion to the density of states, which in doped crystals missed measurements by more, nearly always falling short, and sometimes had the wrong sign.", "Doping only moves the Fermi level in the static crystal's bands, which is crude at 10²¹ per cm³. Phonon drag and polarons are left out, and whether the crystal can be so doped or so heated isn't calculated.", "The remaining notes are on the crystal's structure and ground state.", "The gap in r²SCAN is typically 20 to 30% too narrow, by our tests."], "caution": "Some of these results are doubtful; see the notes after them.", "structure": {"cell": {"a": 4.154, "c": 22.146}, "sites": [["Ba", "2a", 0, 0, 0], ["Ba", "4e", 0, 0, 0.1755], ["Sc", "4e", 0, 0, 0.4097], ["O", "2b", 0, 0, 0.5], ["O", "8g", 0, 0.5, 0.1014], ["F", "4e", 0, 0, 0.2998]], "relaxed_in": "r²SCAN", "starting_structure": "a calculated one, made by putting other elements into a structure from the Materials Project or the Crystallography Open Database and relaxing it with the learned potential PET-OMat"}, "values": {"net_doping_per_cm3": [1e+18, 1e+19, 1e+20, 1e+21], "seebeck_coefficient_microvolt_per_K": {"300 K": [644, 446, 248, 70], "600 K": [717, 519, 322, 140], "900 K": [774, 576, 378, 193]}, "seebeck_coefficient_with_scattering_by_density_of_states_microvolt_per_K": {"300 K": [627, 429, 234, 51], "600 K": [684, 486, 288, 90], "900 K": [720, 522, 324, 127]}, "seebeck_coefficient_by_axis_microvolt_per_K": {"a": {"300 K": [644, 446, 248, 70], "600 K": [717, 519, 322, 139], "900 K": [774, 575, 378, 192]}, "c": {"300 K": [705, 508, 328, 257], "600 K": [943, 745, 546, 325], "900 K": [985, 786, 586, 374]}}, "conductivity_over_relaxation_time_1e18_per_ohm_m_s": {"300 K": [0.014, 0.14, 1.4, 12], "600 K": [0.012, 0.12, 1.2, 11], "900 K": [0.011, 0.11, 1.1, 9.7]}, "conductivity_over_relaxation_time_by_axis_1e18_per_ohm_m_s": {"a": {"300 K": [0.021, 0.21, 2.0, 18], "600 K": [0.018, 0.18, 1.8, 17], "900 K": [0.016, 0.16, 1.6, 14]}, "c": {"300 K": [4.9e-06, 4.9e-05, 0.00048, 0.011], "600 K": [1.7e-05, 0.00017, 0.0018, 0.031], "900 K": [4.1e-05, 0.00042, 0.0043, 0.055]}}, "fermi_level_below_the_valence_band_top_eV": {"300 K": [-0.14, -0.08, -0.01, 0.1], "600 K": [-0.32, -0.2, -0.08, 0.08], "900 K": [-0.53, -0.35, -0.17, 0.04]}, "conductivity_mass_in_electron_masses": {"300 K": [2.0, 2.0, 2.1, 2.3], "600 K": [2.3, 2.3, 2.3, 2.6], "900 K": [2.7, 2.7, 2.7, 2.9]}, "seebeck_mass_in_electron_masses": {"300 K": [3.2, 3.2, 3.1, 2.4], "600 K": [2.8, 2.8, 2.8, 2.8], "900 K": [2.9, 2.9, 2.9, 3.0]}, "highest_power_factor_over_relaxation_time_1e10_W_per_m_K2_s": {"300 K": 9.9, "600 K": 22, "900 K": 36}, "doping_at_that_power_factor_per_cm3": {"300 K": 3e+20, "600 K": 9e+20, "900 K": 1e+21}, "seebeck_coefficient_at_that_power_factor_microvolt_per_K": {"300 K": 168, "600 K": 150, "900 K": 193}, "gap_of_these_bands_eV": 4.45}, "ground_state": {"method": "r²SCAN", "program": "dft", "energy_above_hull_meV_per_atom": 0, "magnetic_order": "none"}, "notes_on_the_results": {"notes": ["The bands have a gap of 4.45 eV, against a gap of 4.45 eV without spin–orbit coupling.", "Within 0.3 eV of their top, the valence bands have maxima at the zone-boundary point k = (0.5, 0.5, 0.5) (one valley), at the zone-boundary point k = (0.5, 0.5, 0) (one valley, 0.01 eV lower), at the zone-boundary point k = (0, 0, 1) (one valley, 0.18 eV lower), at the zone-boundary point k = (0, 0, 1) (one valley, 0.22 eV lower) and further off at other points. Here k is in the reciprocal axes of the conventional cell. Valleys with a barrier of under 15 meV between them count as one. Where two bands cross, the interpolation can make the crossing look like a valley.", "The sums count the calculated bands' states within 1.2 eV of the band edges, with BoltzTraP2's limit on the Fermi function's argument (fd._FD_XMAX) set to 60. For the second set, our script finds the mean squared velocity at each energy in bins of 0.005 meV, on up to eight randomly shifted k-meshes.", "BoltzTraP2 interpolated the bands from 242 k-points that symmetry leaves distinct, and misses further points near the edges by about 3 meV. The crystal's lattice planes lie up to 11.1 Å apart, so each k-point near a band edge was put on a line of 12 across the zone, at right angles to those planes. As a check, the sums were repeated with lines of half as many, and with a Fourier series that is smoother from one line to the next, each time with other random shifts. That changes the given tables of Seebeck coefficients and conductivities by 3% or less, with a coefficient's size taken as at least 86 μV/K and at most 500.", "The values without an axis are for grains of all orientations side by side. It can conduct under 5% as well along c as it does at best, so the coefficient there is of little use.", "The highest power factor is sought among the dopings of 10¹⁷ to 10²¹ per cm³ that give the coefficient the carriers' own sign, and leave the Fermi level within 0.5 eV of the gap. At 900 K it is still rising at one of those limits."]}, "run_times": {"this_property": ["r²SCAN+SOC single point with band energies, 2 runs (12 atoms, 49 k-points): 11 s (bands at 30 k-points) and 20 s (bands at 88 k-points) on 16 vCPUs (AMD EPYC).", "r²SCAN+SOC single point with band energies (12 atoms, 49 k-points, bands at 3 k-points): 13 s on 4 vCPUs (AMD EPYC).", "r²SCAN+SOC single point with band energies (12 atoms, 49 k-points, bands at 163 k-points): 3.2 min on 4 vCPUs (Intel Xeon).", "BoltzTraP2, band interpolation and Boltzmann transport, 3 runs (12 atoms, 15 bands): from 21 s (134 irreducible k-points) to 23 s (242 irreducible k-points) on 4 vCPUs (Intel Xeon), summing to 66 s.", "BoltzTraP2, band interpolation and search for valleys (12 atoms, 15 bands, 85 irreducible k-points): 4 s on 4 vCPUs (AMD EPYC).", "Together these used 27 vCPU-minutes."]}}